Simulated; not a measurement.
{"formula": "C20H22Cl2CuN2O2", "space_group": "P-1", "property": "magnetic ground state among collinear orders", "method": {"name": "r²SCAN+rVV10", "program": "dft", "known_error": "On insulators without a U in our tests, it told rightly whether a magnet has a net moment or is an antiferromagnet in 124 of 135, missed measured ordered moments by 0.4 μB on average, and gave an order to 9 of 22 that really have none. Its competing phases and elements may have used any of our builds. Put on one zero, their energies agreed within 0.13 meV per atom in nine of ten, but about one magnetic run in fifty ended in another state."}, "notes": ["The moments are spins alone, and a site's is that within a sphere whose radius is about 0.4 of its atom's shortest bond.", "r²SCAN binds monovalent Cu in oxides too weakly against divalent Cu and the metal, by about 0.1 eV for each Cu atom in our test against measurement. So it makes Cu₂O unstable against CuO and Cu, though the real one is stable.", "Without a U, the gap in r²SCAN+rVV10 of a compound with moments on an open d shell can be several times too narrow."], "caution": "Some of these results are doubtful; see the notes after them.", "values": {"magnetic_order": "ferromagnetic", "kind_of_order_is_decided_in_this_method": false, "net_moment_μB_per_formula_unit": 1.0, "magnetisation_T": 0.026, "site_moments_μB": {"N": 0.05, "Cu": 0.62, "O": 0.07}, "list_of_orders": [{"order": "spins opposed in none of the Cu–Cu pairs at 7.01 Å, all at 8.43 Å and none at 8.95 Å", "energy_meV_per_magnetic_atom": -0.4}, {"order": "spins opposed in all of the Cu–Cu pairs at 7.01 Å, all at 8.43 Å and all at 8.95 Å", "energy_meV_per_magnetic_atom": -0.2}, {"order": "spins opposed in all of the Cu–Cu pairs at 7.01 Å, none at 8.43 Å and none at 8.95 Å", "energy_meV_per_magnetic_atom": -0.2}, {"order": "spins opposed in none of the Cu–Cu pairs at 7.01 Å, none at 8.43 Å and all at 8.95 Å", "energy_meV_per_magnetic_atom": -0.2}, {"order": "parallel spins", "energy_meV_per_magnetic_atom": 0}]}, "structure": {"cell": {"a": 7.01, "b": 8.431, "c": 8.95, "alpha": 63.59, "beta": 81.7, "gamma": 73.41}, "sites": [["N", "2i", 0.2285, 0.8391, 0.1546], ["H", "2i", 0.0091, 0.5355, 0.6146], ["H", "2i", 0.1049, 0.5316, 0.8702], ["H", "2i", 0.2459, 0.6201, 0.1045], ["H", "2i", 0.3359, 0.9103, 0.5336], ["H", "2i", 0.3595, 0.4883, 0.4023], ["H", "2i", 0.377, 0.7665, 0.3658], ["H", "2i", 0.4046, 0.2037, 0.982], ["H", "2i", 0.4181, 0.8309, 0.8769], ["H", "2i", 0.4117, 0.3852, 0.0282], ["H", "2i", 0.4161, 0.4422, 0.6781], ["H", "2i", 0.4795, 0.5995, 0.729], ["Cu", "1a", 0, 0, 0], ["C", "2i", 0.0111, 0.6547, 0.7807], ["C", "2i", 0.0436, 0.3433, 0.3622], ["C", "2i", 0.0541, 0.1897, 0.1846], ["C", "2i", 0.168, 0.1855, 0.4754], ["C", "2i", 0.1822, 0.0312, 0.3016], ["C", "2i", 0.2382, 0.032, 0.4457], ["C", "2i", 0.2667, 0.8699, 0.2745], ["C", "2i", 0.3505, 0.6727, 0.1377], ["C", "2i", 0.4593, 0.5227, 0.2933], ["C", "2i", 0.4963, 0.7326, 0.9917], ["O", "2i", 0.0005, 0.8014, 0.9518], ["Cl", "2i", 0.2314, 0.183, 0.6583]], "relaxed_in": "r²SCAN+rVV10", "starting_structure": "a measured one from the Crystallography Open Database"}, "ground_state": {"method": "r²SCAN+rVV10", "program": "dft", "energy_above_hull_meV_per_atom": 227}, "notes_on_the_results": {"notes": ["By their coarse meshes of k-points, the list's energies can be several meV off.", "Its volume ends 7% smaller than in the measured structure from which it began. The calculation leaves out thermal and zero-point expansion.", "The magnetic order is undecided, since the lowest states are too close to rank with confidence. One of them has opposed spins and no net moment, and the values are for another. The spins lie 7.0 Å or more apart and hardly couple, so they would be paramagnetic at all but the lowest temperatures.", "No state is clearly lower than this one, of those found from nine collinear starts. The list's distances and energies, per Cu, are from rougher runs with fewer k-points, on the structure relaxed from parallel spins. With the full k-points, and relaxed only where that promised a gain, the best other state lies 0.2 meV per Cu lower. That is so slight that parallel spins are shown by convention. The gap depends on the order: in r²SCAN+rVV10 and on the same k-points, another state, with opposed spins and no net moment, has a gap that is 0.07 eV wider. The list leaves out further states, from 0.0 up."]}}